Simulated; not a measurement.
{"formula": "Hf3TiSe8", "space_group": "R-3m", "property": "effective masses", "method": {"name": "r²SCAN+rVV10 without spin–orbit coupling or phonons, as the bare bands' conductivity masses, averaged over each edge's carriers at 300 K", "program": "The DFT code and BoltzTraP2 26.3.1", "known_error": "In our tests against HSE06 with spin–orbit coupling, r²SCAN's mean masses were 8% off for the electrons of 12 semiconductors and 13% off for the holes of nine, which were mostly too light."}, "notes": ["A carrier's mass is the harmonic mean over directions.", "The distance to the next band is the least at one k-point, among the states within 0.1 eV of the edge.", "Spin–orbit coupling splits a degenerate valence top, and can make the holes' density-of-states mass lighter.", "The remaining notes are on the crystal's structure and ground state.", "The ground state's two gaps alone don't show whether spin–orbit coupling has inverted the bands.", "With spin–orbit coupling a gap in r²SCAN+rVV10 is usually too narrow, unless the bands are inverted, so it needn't be nearer the real one than the gap without."], "caution": "The crystal's structure or ground state is in some doubt; see the notes after the results.", "values": {"electron_mass_mₑ": 0.59, "electron_masses_by_direction_mₑ": {"in the ab plane": 0.46, "along c": 1.4}, "electron_density_of_states_mass_mₑ": 1.4, "effective_density_of_conduction_states_at_300_K_per_cm3": 4.3e+19, "conduction_bottom_at": "Γ", "distance_to_the_next_conduction_band_eV": 0.0, "hole_mass_mₑ": 0.3, "hole_masses_by_direction_mₑ": {"in the ab plane": 0.2, "along c": 3.5}, "hole_density_of_states_mass_mₑ": 0.8, "effective_density_of_valence_states_at_300_K_per_cm3": 1.8e+19, "valence_top_at": "Γ", "distance_to_the_next_valence_band_eV": 0.0}, "structure": {"cell": {"a": 7.416, "c": 19.002}, "sites": [["Hf", "9d", 0.5, 0, 0.5], ["Ti", "3b", 0, 0, 0.5], ["Se", "6c", 0, 0, 0.2496], ["Se", "18h", 0.162, 0.838, 0.5809]], "relaxed_in": "r²SCAN+rVV10", "starting_structure": "a calculated one from the Alexandria database"}, "ground_state": {"method": "r²SCAN+rVV10", "program": "dft", "energy_above_hull_meV_per_atom": 21, "magnetic_order": "none"}, "notes_on_the_results": {"notes": ["Two bands meet at the valence top, to within 5 meV.", "The remaining notes are on the crystal's structure and ground state.", "In r²SCAN+rVV10, a gap as narrow as this crystal's is often half the real one, or less."]}, "run_times": {"this_property": ["r²SCAN+rVV10 single point with band energies, 6 runs (12 atoms, 108 k-points): from 16 s (bands at 32 k-points) to 55 s (bands at 320 k-points) on 16 vCPUs (Intel Xeon), summing to 3.0 min.", "BoltzTraP2, band interpolation and Boltzmann transport (12 atoms, 6 bands, 662 irreducible k-points): 13 s on 4 vCPUs (AMD EPYC).", "Together these used 48 vCPU-minutes."]}}